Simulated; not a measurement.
{"formula": "Ru12Zn2P7", "space_group": "P-6", "property": "electric field gradients and quadrupole couplings", "method": {"name": "r²SCAN", "program": "dft", "known_error": "In our tests on 74 crystals, none a known magnet or with a U, 83 quadrupole couplings lay typically 10% from the measured ones, but small ones can be far off, and in four salts with nearly degenerate d orbitals Fe's Mössbauer splittings were mostly 1.6 to 3 times too large."}, "notes": ["The gradients are for atoms at rest. Vzz is the tensor's principal value of largest size. A coupling is the size of eQVzz/h, for the isotope's tabulated quadrupole moment Q (Stone, IAEA, INDC(NDS)-0833, 2021). A site's number counts its element's sites in the structure's order.", "The gradients are those of the magnetic state, whose order, uneven filling of the orbitals or slight distortion can give a site a gradient or an asymmetry that the structure's symmetry forbids. Where it makes a site's atoms differ, the largest is given. An NQR line leaves out the hyperfine field of that order, which would split it."], "caution": "The crystal's structure or ground state is in some doubt; see the notes after the results.", "structure": {"cell": {"a": 9.43, "c": 3.723}, "sites": [["Ru", "3j", 0.1318, 0.4369, 0], ["Ru", "3j", 0.3975, 0.19, 0], ["Ru", "3k", 0.0287, 0.7985, 0.5], ["Ru", "3k", 0.5338, 0.4479, 0.5], ["Zn", "1a", 0, 0, 0], ["Zn", "1d", "1/3", "2/3", 0.5], ["P", "1e", "2/3", "1/3", 0], ["P", "3j", 0.0549, 0.6392, 0], ["P", "3k", 0.2801, 0.024, 0.5]], "relaxed_in": "r²SCAN", "starting_structure": "a calculated one from the Alexandria database"}, "values": {"sites": {"Ru1": {"Vzz_1e21_V_per_m2": 7.24, "asymmetry": 0.33, "isotope": "101Ru", "quadrupole_coupling_size_MHz": 80.5, "highest_NQR_line_MHz": 23.7}, "Ru2": {"Vzz_1e21_V_per_m2": 3.06, "asymmetry": 0.34, "isotope": "101Ru", "quadrupole_coupling_size_MHz": 34.0, "highest_NQR_line_MHz": 9.98}, "Ru3": {"Vzz_1e21_V_per_m2": 7.91, "asymmetry": 0.24, "isotope": "101Ru", "quadrupole_coupling_size_MHz": 88.0, "highest_NQR_line_MHz": 26.1}, "Ru4": {"Vzz_1e21_V_per_m2": 3.06, "asymmetry": 0.58, "isotope": "101Ru", "quadrupole_coupling_size_MHz": 34.1, "highest_NQR_line_MHz": 9.66}, "Zn1": {"Vzz_1e21_V_per_m2": -4.09, "asymmetry": 0.0, "Vzz_axis": "along c", "isotope": "67Zn", "quadrupole_coupling_size_MHz": 12.1, "highest_NQR_line_MHz": 3.62}, "Zn2": {"Vzz_1e21_V_per_m2": -4.57, "asymmetry": 0.0, "Vzz_axis": "along c", "isotope": "67Zn", "quadrupole_coupling_size_MHz": 13.5, "highest_NQR_line_MHz": 4.04}, "P1": {"Vzz_1e21_V_per_m2": 6.36, "asymmetry": 0.0}, "P2": {"Vzz_1e21_V_per_m2": -2.67, "asymmetry": 0.55}, "P3": {"Vzz_1e21_V_per_m2": -2.6, "asymmetry": 0.35}}}, "ground_state": {"method": "r²SCAN", "program": "dft", "energy_above_hull_meV_per_atom": 5, "magnetic_order": "ferromagnetic", "kind_of_order_is_decided_in_this_method": false}, "notes_on_the_results": {"notes": ["At Ru1, Ru2, Ru3, Ru4, P1, P2 and P3, a coarser mesh of k-points may change the gradient by up to a quarter, or by 0.04 × 10²¹ V/m² where it is small.", "The remaining notes are on the crystal's structure and ground state.", "The magnetic order is undecided, since the lowest states are too close to rank with confidence. DFT often gives a metal weak moments that the real one lacks, so this one's may not be real."]}, "run_times": {"this_property": ["r²SCAN single point with electric field gradients, 2 runs (21 atoms, spin-polarised): 78 s (351 k-points) and 1.9 min (833 k-points) on 16 vCPUs (AMD EPYC)."]}}